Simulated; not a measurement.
{"layers_of": "TiCp", "formula": "TiC5H5", "series": "Only the coverage changes.", "abbreviations": {"Cp": "cyclopentadienyl, C5H5"}, "face": "C54-TiSi₂(111)", "about": "Part of a network of reactions for the thermal atomic layer deposition of TiSi2 on itself. The slab was cut from the crystal at rev-vdW-DF2's lattice (a = 4.805, b = 8.267, c = 8.541 Å), and is 6.9 Å thick, with its lowest 42% of atoms held and Si outermost. In rev-vdW-DF2 it had the lowest surface energy of 26 endings of 9 low-index faces that aren't polar, each in its smallest cell, at chemical potentials midway between those of the film's equilibria with its two neighbouring solids. In rev-vdW-DF2's tests of this slab with Cl, CO and an adatom, a finer k-mesh than the energies' moved an energy of adsorption by up to 0.01 eV (1.1%), a wider cell (where the site was the same) by 0.006 eV (0.5%), and more held layers by 0.04 eV (3.5%), where the percentages are of those energies' mean size. The film is taken to be this form of the crystal, though it may grow in another, or be amorphous.", "method": "Plane-wave PAW DFT in our DFT code. rev-vdW-DF2 made the structures and vibrations, from starts that learned potentials proposed, and r²SCAN+rVV10, optB88-vdW and RPBE are single points on those structures. optB88-vdW is close kin to rev-vdW-DF2, so their agreement shows little. RPBE has no dispersion, so it binds large fragments too weakly, to the slab and to each other. A star marks what is adsorbed. Energies are electronic, with no zero-point energy unless they say so. PET-MAD ran with D3 dispersion. The slab is Ti32Si64, with its lowest 40 atoms held, in a cell of 1.82 nm² by 25 Å, with a dipole correction. Its k-mesh is 2×2 shifted for structures and 2×2 shifted for energies, which are extrapolated from a Gaussian smearing of 0.2 eV. Each energy had a search for lower electronic states. rev-vdW-DF2's also tested for a magnet, and the other methods have spin only where it found one. Each layer is the lowest that was found with every copy whole and touching the slab, and with no atom of the slab over about 1.8 Å from its site. It has to repeat with the cell, so an order that doesn't fit is missed. Copies may not come within bonding distance, of about 1.25 single bonds, except by metal, Si or B atoms, or as bare P. Nothing here tests a layer against breaking up, or against a compound of the film. The cell holds only a few copies, and some counts can't pack evenly in it. So where the binding jumps, and by how much, depends on the cell as well as on the ligand. ", "known_errors": ["Against 9 binding energies of H, O and small molecules on Ru, Rh and Ir, derived from measurements, the mean absolute error was 0.33 eV (29% of the mean size) in rev-vdW-DF2, 0.49 (43%) in r²SCAN+rVV10, 0.33 (29%) in optB88-vdW and 0.29 (25%) in RPBE. In rev-vdW-DF2, all of them were too strong. RPBE's error is mostly that of NH₃ and two alkanes, which it binds too weakly or not at all. In rev-vdW-DF2, 7 differences between them of over 0.2 eV (0.61 on average) were 25% off, and 100% had the right sign. So rev-vdW-DF2 missed our pass mark (0.2 eV and 25%, with differences under 50% off and 85% right in sign). Trends between faces are barely tested. No measured case had a halogen, a precursor or a large ligand, or was on Mo or a compound.", "Against the 7 densest layers seen in vacuum on Ru and Rh, the mean absolute error was 0.10 of a layer (17% of the mean size) in rev-vdW-DF2, 0.14 (23%) in r²SCAN+rVV10, 0.10 (17%) in optB88-vdW and 0.08 (14%) in RPBE. Ours end where one more molecule binds by under 30 kT, partly at assumed temperatures, and Cl's and Br's were 56% and 31% too dense in rev-vdW-DF2, though slow sticking may limit the measured ones. Against 2 measured falls of binding with coverage on Ru, the mean absolute error was 0.18 eV (41% of the mean size) in rev-vdW-DF2, 0.15 (34%) in r²SCAN+rVV10, 0.18 (40%) in optB88-vdW and 0.07 (16%) in RPBE. So rev-vdW-DF2 met our pass mark (20% in the layers, and 0.2 eV and 50% in the falls). No measured case was of a large ligand, or on Mo or a compound.", "For 42 random fragments and faces, a search twice as long from another seed differed by 0.010 eV a copy on average over 216 counts (4% of their mean change with coverage), and 0.24 at worst, where no atom of the slab had moved by over 0.8 Å. Where one had, it was 0.037 eV a copy on average over 69 counts (11% of their mean change with coverage), and 0.23 at worst.", "In 54 random cases with no spin in the narrower cells, VASP's r²SCAN+rVV10 gave the changes in a copy's mean energy with coverage within 0.011 eV of this program's on average (2.4% of their mean size), and 0.05 eV at worst."], "search": "At each count the learned potential PET-MAD began 48 to 96 relaxations, of ordered and random arrangements and of changes to the lowest. Another learned potential also ranked the lowest, with short anneals. DFT relaxed up to 5 of each count, and a lower one may exist.", "reaction": "Ti(solid) + 5 CH4(g) → Ti(Cp)* + 7.5 H2(g)", "how_to_read": "A further copy's energy is the mean for those added since the row before. Structures have z from the clean slab's highest atom, and leave out H. Distances between copies leave out H.", "clean_face_in_rev-vdW-DF2": {"sides_Å": [[13.97, 0.0], [-5.93, 13.0]], "repeats_of_its_smallest_cell": 8, "work_function_eV": 4.68, "highest_atoms_Å": "Si 1.44 2.29 -2.36; Si 5.94 3.92 -2.36; Si 0.96 7.17 -2.36; Si 10.44 5.54 -2.36; Si 5.46 8.79 -2.36; Si 0.48 12.04 -2.36; Si -4.01 10.42 -2.36; Si 10.91 0.67 -2.36; Ti 11.31 3.15 -1.77; Ti 1.84 4.78 -1.77; Ti -3.13 8.03 -1.77; Ti 6.34 6.40 -1.77; Ti 1.36 9.66 -1.77; Ti -3.61 12.91 -1.77; Ti 5.86 11.28 -1.77; Ti 6.82 1.53 -1.77; Ti 13.36 0.94 -1.00; Ti 3.89 2.56 -1.00; Ti -1.08 5.81 -1.00; Ti 8.39 4.19 -1.00; Ti 3.41 7.44 -1.00; Ti -1.56 10.69 -1.00; Ti 7.91 9.06 -1.00; Ti 2.93 12.31 -1.00; Si -0.28 3.47 -0.64; Si 4.22 5.10 -0.64; Si -0.76 8.35 -0.64; Si 8.71 6.72 -0.64; Si 3.74 9.97 -0.64; Si 4.70 0.22 -0.64; Si 8.23 11.60 -0.64; Si 9.19 1.85 -0.64; Si 1.60 2.08 0.00; Si 6.09 3.70 0.00; Si 1.12 6.96 0.00; Si 10.59 5.33 0.00; Si 5.61 8.58 0.00; Si 0.64 11.83 0.00; Si -3.86 10.21 0.00; Si 11.07 0.45 0.00"}, "layers": [{"copies": 1, "per_nm²": 0.6, "each_further_copy_eV": {"rev-vdW-DF2": 3.09, "r²SCAN+rVV10": 3.67, "optB88-vdW": 3.06, "RPBE": 4.34, "range": "1.28 eV, 36% of their mean size (0.61 eV without RPBE)", "signs": "agree"}, "in_rev-vdW-DF2": {"copies_by_their_bonds": {"Ti to 4 Si and 1 Ti": 1}, "bonds_to_the_slab_Å": {"Ti–Si": "2.58 to 2.80", "Ti–Ti": "2.79"}, "mean_bader_charge_e": 0.81, "work_function_eV": 4.4, "largest_move_of_a_slab_atom_Å": 0.2, "structure_Å": "Ti 1.87 4.69 0.84; C 2.94 3.98 2.83; C 2.91 5.39 2.84; C 1.55 5.81 2.90; C 0.74 4.64 2.91; C 1.60 3.51 2.88"}}, {"copies": 2, "per_nm²": 1.1, "each_further_copy_eV": {"rev-vdW-DF2": 3.06, "r²SCAN+rVV10": 3.65, "optB88-vdW": 3.01, "RPBE": 4.41, "range": "1.40 eV, 40% of their mean size (0.64 eV without RPBE)", "signs": "agree"}, "mean_of_all_copies_eV": {"rev-vdW-DF2": 3.08, "r²SCAN+rVV10": 3.66, "optB88-vdW": 3.04, "RPBE": 4.37}, "in_rev-vdW-DF2": {"copies_by_their_bonds": {"Ti to 4 Si and 1 Ti": 2}, "bonds_to_the_slab_Å": {"Ti–Si": "2.58 to 2.78", "Ti–Ti": "2.78 to 2.80"}, "to_the_nearest_other_copy_Å": "3.90", "mean_bader_charge_e": 0.79, "work_function_eV": 4.25, "largest_move_of_a_slab_atom_Å": 0.25, "structure_Å": "Ti 5.89 11.24 0.84; C 7.18 11.00 2.80; C 6.13 10.04 2.86; C 4.89 10.73 2.92; C 5.17 12.12 2.91; C 6.58 12.29 2.84; Ti 6.81 1.45 0.86; C 7.99 1.69 2.88; C 7.42 0.39 2.88; C 6.00 0.54 2.89; C 5.70 1.93 2.91; C 6.93 2.64 2.90"}}, {"copies": 3, "per_nm²": 1.7, "each_further_copy_eV": {"rev-vdW-DF2": 3.09, "r²SCAN+rVV10": 3.68, "optB88-vdW": 3.03, "RPBE": 4.45, "range": "1.42 eV, 40% of their mean size (0.65 eV without RPBE)", "signs": "agree"}, "mean_of_all_copies_eV": {"rev-vdW-DF2": 3.08, "r²SCAN+rVV10": 3.66, "optB88-vdW": 3.03, "RPBE": 4.4}, "in_rev-vdW-DF2": {"copies_by_their_bonds": {"Ti to 4 Si and 1 Ti": 3}, "bonds_to_the_slab_Å": {"Ti–Si": "2.58 to 2.78", "Ti–Ti": "2.79 to 2.81"}, "to_the_nearest_other_copy_Å": "3.84 to 3.90", "mean_bader_charge_e": 0.77, "work_function_eV": 4.16, "largest_move_of_a_slab_atom_Å": 0.25, "structure_Å": "Ti -3.13 7.99 0.85; C -3.01 6.79 2.89; C -4.18 7.60 2.93; C -3.76 8.96 2.91; C -2.34 8.99 2.85; C -1.88 7.65 2.83; Ti 1.88 4.73 0.84; C 2.90 3.85 2.79; C 1.50 3.60 2.90; C 0.84 4.85 2.96; C 1.82 5.88 2.91; C 3.10 5.26 2.80; Ti 5.85 11.20 0.86; C 6.57 10.19 2.88; C 5.14 10.21 2.89; C 4.71 11.56 2.91; C 5.87 12.38 2.91; C 7.02 11.54 2.89"}}, {"copies": 4, "per_nm²": 2.2, "each_further_copy_eV": {"rev-vdW-DF2": 3.06, "r²SCAN+rVV10": 3.66, "optB88-vdW": 2.99, "RPBE": 4.55, "range": "1.56 eV, 44% of their mean size (0.67 eV without RPBE)", "signs": "agree"}, "mean_of_all_copies_eV": {"rev-vdW-DF2": 3.08, "r²SCAN+rVV10": 3.66, "optB88-vdW": 3.02, "RPBE": 4.44}, "in_rev-vdW-DF2": {"copies_by_their_bonds": {"Ti to 4 Si and 1 Ti": 4}, "bonds_to_the_slab_Å": {"Ti–Si": "2.58 to 2.79", "Ti–Ti": "2.80 to 2.81"}, "to_the_nearest_other_copy_Å": "3.77", "mean_bader_charge_e": 0.75, "work_function_eV": 4.11, "largest_move_of_a_slab_atom_Å": 0.23, "structure_Å": "Ti -3.11 8.00 0.85; C -2.25 9.01 2.82; C -3.67 9.02 2.92; C -4.11 7.67 2.97; C -2.97 6.83 2.91; C -1.82 7.66 2.80; Ti 6.84 1.50 0.85; C 7.70 2.51 2.82; C 6.29 2.52 2.92; C 5.84 1.17 2.97; C 6.98 0.33 2.91; C 8.13 1.16 2.80; Ti 1.84 4.71 0.86; C 1.79 5.84 2.94; C 0.73 4.88 2.95; C 1.31 3.59 2.90; C 2.72 3.74 2.83; C 3.02 5.13 2.86; Ti 5.85 11.21 0.86; C 7.04 11.63 2.86; C 5.80 12.34 2.94; C 4.75 11.39 2.95; C 5.32 10.09 2.90; C 6.74 10.24 2.83"}}, {"copies": 5, "per_nm²": 2.8, "each_further_copy_eV": {"rev-vdW-DF2": 4.15, "r²SCAN+rVV10": 4.75, "optB88-vdW": 4.07, "RPBE": 6.14, "range": "2.07 eV, 43% of their mean size (0.68 eV without RPBE)", "signs": "agree"}, "mean_of_all_copies_eV": {"rev-vdW-DF2": 3.29, "r²SCAN+rVV10": 3.88, "optB88-vdW": 3.23, "RPBE": 4.78}, "in_rev-vdW-DF2": {"copies_by_their_bonds": {"Ti to 4 Si and 1 Ti": 3, "Ti to 4 Si and 2 Ti": 2}, "bonds_to_the_slab_Å": {"Ti–Si": "2.54 to 3.14", "Ti–Ti": "2.77 to 3.39"}, "to_the_nearest_other_copy_Å": "3.30 to 3.50", "mean_bader_charge_e": 0.72, "work_function_eV": 4.1, "largest_move_of_a_slab_atom_Å": 0.41, "structure_Å": "Ti 10.69 7.83 0.93; C 10.96 6.60 2.96; C 9.56 6.74 2.75; C 9.24 8.12 2.80; C 10.44 8.84 3.05; C 11.51 7.90 3.14; Ti 6.13 11.48 0.89; C 6.32 10.71 3.12; C 5.42 11.81 3.16; C 6.14 12.98 2.79; C 7.48 12.60 2.51; C 7.59 11.20 2.71; Ti 1.73 4.46 0.95; C 1.78 2.93 2.79; C 0.46 3.47 2.72; C 0.55 4.86 2.98; C 1.91 5.18 3.22; C 2.67 4.00 3.09; Ti 6.76 1.60 0.83; C 7.74 2.50 2.80; C 6.39 2.93 2.77; C 5.55 1.79 2.86; C 6.39 0.64 2.95; C 7.74 1.08 2.91; Ti 1.42 9.51 0.87; C 1.07 8.39 2.90; C 2.47 8.38 2.63; C 2.93 9.71 2.67; C 1.84 10.56 2.96; C 0.68 9.74 3.10"}}, {"copies": 6, "per_nm²": 3.3, "each_further_copy_eV": {"rev-vdW-DF2": 4.54, "r²SCAN+rVV10": 5.08, "optB88-vdW": 4.49, "RPBE": 6.9, "range": "2.41 eV, 46% of their mean size (0.59 eV without RPBE)", "signs": "agree"}, "mean_of_all_copies_eV": {"rev-vdW-DF2": 3.5, "r²SCAN+rVV10": 4.08, "optB88-vdW": 3.44, "RPBE": 5.13}, "in_rev-vdW-DF2": {"copies_by_their_bonds": {"Ti to 4 Si and 1 Ti": 4, "Ti to 4 Si and 2 Ti": 1, "Ti to 3 Si and 2 Ti": 1}, "bonds_to_the_slab_Å": {"Ti–Si": "2.52 to 2.98", "Ti–Ti": "2.77 to 3.33"}, "to_the_nearest_other_copy_Å": "3.10 to 3.45", "mean_bader_charge_e": 0.7, "work_function_eV": 4.08, "largest_move_of_a_slab_atom_Å": 0.47, "structure_Å": "Ti 1.74 4.64 0.92; C 2.47 3.47 2.84; C 3.26 4.63 2.69; C 2.43 5.77 2.87; C 1.12 5.31 3.13; C 1.14 3.89 3.11; Ti 16.10 -0.40 0.88; C 16.40 0.15 3.16; C 15.12 0.61 2.75; C 14.32 -0.53 2.45; C 15.11 -1.68 2.68; C 16.39 -1.26 3.11; Ti 6.37 6.43 0.87; C 7.75 5.94 2.64; C 6.48 5.45 3.04; C 5.62 6.57 3.20; C 6.36 7.74 2.91; C 7.68 7.36 2.58; Ti -2.88 7.74 0.90; C -3.18 8.49 3.18; C -1.88 8.85 2.73; C -1.16 7.66 2.49; C -2.01 6.56 2.77; C -3.25 7.08 3.20; Ti 1.68 9.86 0.88; C 1.68 9.21 3.17; C 1.12 10.52 3.11; C 2.13 11.41 2.66; C 3.31 10.66 2.43; C 3.03 9.30 2.73; Ti 11.13 2.74 1.04; C 10.32 3.55 3.12; C 9.56 2.39 2.79; C 10.44 1.28 2.82; C 11.74 1.75 3.16; C 11.66 3.15 3.34"}}, {"copies": 7, "per_nm²": 3.9, "each_further_copy_eV": {"rev-vdW-DF2": 4.93, "r²SCAN+rVV10": 5.51, "optB88-vdW": 4.87, "RPBE": 7.28, "range": "2.41 eV, 43% of their mean size (0.64 eV without RPBE)", "signs": "agree"}, "mean_of_all_copies_eV": {"rev-vdW-DF2": 3.7, "r²SCAN+rVV10": 4.29, "optB88-vdW": 3.64, "RPBE": 5.44}, "in_rev-vdW-DF2": {"copies_by_their_bonds": {"Ti to 4 Si and 1 Ti": 3, "Ti to 4 Si and 2 Ti": 2, "Ti to 3 Si and 2 Ti": 1, "Ti to 3 Si and 3 Ti": 1}, "bonds_to_the_slab_Å": {"Ti–Si": "2.48 to 3.02", "Ti–Ti": "2.80 to 3.41"}, "to_the_nearest_other_copy_Å": "3.12 to 3.26", "mean_bader_charge_e": 0.68, "work_function_eV": 4.04, "largest_move_of_a_slab_atom_Å": 0.41, "structure_Å": "Ti 6.43 1.35 0.99; C 5.54 2.55 2.78; C 6.74 2.00 3.28; C 6.60 0.60 3.32; C 5.30 0.27 2.83; C 4.65 1.49 2.52; Ti 1.77 4.63 0.95; C 2.76 4.28 3.12; C 1.52 3.61 3.10; C 0.50 4.58 2.93; C 1.12 5.85 2.85; C 2.51 5.66 2.95; Ti -2.89 7.90 0.89; C -1.79 7.00 2.75; C -3.10 7.26 3.22; C -3.31 8.65 3.20; C -2.13 9.27 2.71; C -1.19 8.25 2.46; Ti 6.42 6.39 0.91; C 6.90 5.47 3.08; C 8.01 6.18 2.59; C 7.66 7.55 2.52; C 6.32 7.69 2.95; C 5.84 6.39 3.29; Ti 11.15 2.80 1.04; C 11.20 1.42 3.03; C 9.87 1.81 2.77; C 9.79 3.22 2.91; C 11.07 3.70 3.26; C 11.94 2.59 3.34; Ti -4.14 12.60 0.98; C -5.51 13.53 2.62; C -4.26 13.27 3.26; C -4.07 11.87 3.29; C -5.20 11.26 2.68; C -6.09 12.28 2.28; Ti 1.86 9.70 0.89; C 3.70 10.26 2.31; C 3.25 8.97 2.67; C 1.93 9.09 3.19; C 1.56 10.46 3.12; C 2.66 11.18 2.57"}}, {"copies": 8, "per_nm²": 4.4, "each_further_copy_eV": {"rev-vdW-DF2": 6.62, "r²SCAN+rVV10": 7.26, "optB88-vdW": 6.63, "RPBE": 8.68, "range": "2.06 eV, 28% of their mean size (0.64 eV without RPBE)", "signs": "agree"}, "mean_of_all_copies_eV": {"rev-vdW-DF2": 4.07, "r²SCAN+rVV10": 4.66, "optB88-vdW": 4.02, "RPBE": 5.84}, "in_rev-vdW-DF2": {"copies_by_their_bonds": {"Ti to 4 Si and 1 Ti": 3, "Ti to 4 Si and 2 Ti": 3, "Ti to 1 Si": 1, "Ti to 3 Si and 1 Ti": 1}, "bonds_to_the_slab_Å": {"Ti–Si": "2.51 to 3.06", "Ti–Ti": "2.77 to 3.40"}, "to_the_nearest_other_copy_Å": "2.20 to 3.18", "contacts_of_bonding_length_between_copies": {"C–Ti": 4, "H–Ti": 2}, "mean_bader_charge_e": 0.62, "work_function_eV": 3.72, "largest_move_of_a_slab_atom_Å": 0.43, "structure_Å": "Ti 1.35 4.40 0.97; C -0.14 5.25 2.56; C 1.10 5.06 3.27; C 1.39 3.68 3.29; C 0.38 2.99 2.57; C -0.58 3.94 2.10; Ti 7.20 1.43 0.81; C 7.91 2.74 2.62; C 9.00 1.95 2.20; C 8.67 0.60 2.44; C 7.39 0.56 3.04; C 6.91 1.88 3.15; Ti 5.92 11.25 0.90; C 5.91 12.64 2.86; C 7.23 12.19 2.61; C 7.24 10.78 2.77; C 5.94 10.37 3.14; C 5.12 11.52 3.19; Ti 10.90 7.65 0.92; C 11.41 8.52 3.07; C 10.12 8.96 2.72; C 9.27 7.84 2.59; C 10.04 6.69 2.87; C 11.38 7.11 3.13; Ti -3.34 12.75 0.92; C -2.34 11.75 2.78; C -1.63 12.93 2.50; C -2.47 14.04 2.77; C -3.70 13.52 3.25; C -3.63 12.12 3.25; Ti 11.60 4.92 3.16; C 11.06 2.98 4.49; C 12.33 3.47 4.89; C 12.15 4.78 5.41; C 10.76 5.09 5.33; C 10.10 3.98 4.75; Ti 1.32 9.39 0.87; C 0.71 8.50 3.01; C 0.65 9.91 3.12; C 1.95 10.42 2.90; C 2.81 9.33 2.64; C 2.05 8.14 2.71; Ti 5.93 6.21 1.09; C 4.93 6.98 3.18; C 4.53 5.65 2.93; C 5.68 4.83 2.98; C 6.79 5.66 3.27; C 6.33 6.99 3.40"}}, {"copies": 9, "per_nm²": 5.0, "mean_of_all_copies_eV": {"rev-vdW-DF2": 4.65, "r²SCAN+rVV10": 5.22, "optB88-vdW": 4.58, "RPBE": 6.4}, "in_rev-vdW-DF2": {"copies_by_their_bonds": {"Ti to 3 Si and 2 Ti": 3, "Ti to 1 Si": 2, "Ti to 3 Si and 1 Ti": 1, "Ti to 4 Si and 1 Ti": 1, "Ti to 2 Si and 1 Ti": 1, "Ti to 4 Si and 2 Ti": 1}, "bonds_to_the_slab_Å": {"Ti–Si": "2.46 to 2.96", "Ti–Ti": "2.78 to 3.32"}, "to_the_nearest_other_copy_Å": "2.21 to 3.27", "contacts_of_bonding_length_between_copies": {"H–Ti": 1, "C–Ti": 8, "Ti–Ti": 3}, "mean_bader_charge_e": 0.52, "work_function_eV": 3.44, "moment_of_the_cell_μB": 0.8, "largest_move_of_a_slab_atom_Å": 1.4, "structure_Å": "Ti 0.57 5.79 3.00; C 0.75 7.51 4.62; C 1.21 6.34 5.27; C 0.11 5.45 5.40; C -1.03 6.08 4.85; C -0.64 7.36 4.36; Ti 7.39 0.80 0.90; C 6.28 1.06 2.81; C 6.66 2.37 2.19; C 8.12 2.45 2.24; C 8.59 1.32 2.97; C 7.51 0.53 3.35; Ti 13.67 0.34 1.83; C 15.14 -1.22 2.68; C 14.04 -1.28 3.59; C 14.02 -0.06 4.31; C 15.09 0.74 3.87; C 15.78 0.04 2.84; Ti 5.37 10.48 1.22; C 3.50 9.61 2.36; C 3.71 10.95 2.78; C 4.92 11.00 3.51; C 5.47 9.69 3.53; C 4.60 8.83 2.82; Ti 6.09 4.39 2.90; C 5.27 4.03 5.11; C 5.41 5.43 4.91; C 6.78 5.72 4.73; C 7.50 4.50 4.82; C 6.57 3.46 5.07; Ti -0.62 12.08 1.93; C 0.48 10.67 3.58; C -0.53 11.39 4.26; C -1.78 11.04 3.70; C -1.53 10.11 2.64; C -0.13 9.89 2.57; Ti 2.32 4.50 0.95; C 2.89 5.43 2.98; C 2.29 4.17 3.38; C 3.01 3.13 2.78; C 4.11 3.66 2.06; C 4.05 5.13 2.18; Ti 11.73 2.86 0.81; C 11.07 3.20 3.18; C 12.06 2.19 3.16; C 13.24 2.74 2.57; C 12.99 4.13 2.30; C 11.62 4.38 2.62; Ti 10.05 7.81 1.00; C 8.47 8.68 2.52; C 8.11 7.34 2.21; C 9.12 6.49 2.71; C 10.10 7.30 3.35; C 9.69 8.65 3.24"}}], "denser_layers": "The search stopped once further copies bound over 3.5 eV more weakly than a lone one on PET-MAD. Beyond 7 in the cell further copies bind over 3.5 eV more weakly than a lone one in rev-vdW-DF2, so those rows are forced packings. A real layer may saturate well before that, or take up more by rebuilding the face further.", "whether_the_methods_agree_on_further_copies": {"margin_eV": 0.05, "on_each_member's_sign": {"agree": 8, "disagree": 0}, "on_each_pair's_order": {"agree": 22, "disagree": 1, "too_close_to_tell": 5}}, "doubts": ["Some of these results are doubtful; see the notes after them."], "notes_on_the_results": {"doubts": ["The layer of 9 had the program's warning on its electronic state: changed order.", "With 9 in the cell, atoms of the slab move by up to 1.4 Å, which the listed structures don't show. So those energies include a lifting of atoms or a rebuilding of the face, which wasn't searched for itself. They can lie several eV a cell above the lowest, so no further copy's energy is listed between such a row and the next."]}, "run_times": ["a search for a fragment's layers with the learned potential PET-MAD (206 atoms): 5,120 s on 16 vCPUs (AMD EPYC).", "anneals by molecular dynamics, and relaxations with a learned potential, and not DFT, 9 runs (107 to 195 atoms): 93 to 127 s each on one shared H100.", "relaxations with a learned potential, and not DFT, 9 runs (107 to 195 atoms): 1 to 4 s each on one shared H100.", "rev-vdW-DF2 relaxation of a slab in our DFT code, 38 runs (96 to 195 atoms): 48 to 2,305 s each on 16 vCPUs (AMD EPYC).", "rev-vdW-DF2 single point on a slab in our DFT code, with a search for lower electronic states, 11 runs (96 to 195 atoms): 31 to 754 s each on 16 vCPUs (AMD EPYC).", "r²SCAN+rVV10 single point on a slab in our DFT code, with a search for lower electronic states, 10 runs (96 to 195 atoms): 117 to 1,369 s each on 16 vCPUs (AMD EPYC).", "optB88-vdW single point on a slab in our DFT code, with a search for lower electronic states, 10 runs (96 to 195 atoms): 30 to 400 s each on 16 vCPUs (AMD EPYC).", "RPBE single point on a slab in our DFT code, with a search for lower electronic states, 10 runs (96 to 195 atoms): 22 to 354 s each on 16 vCPUs (AMD EPYC)."]}